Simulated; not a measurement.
{"formula": "Ti2Cu", "space_group": "Cmcm", "property": "plasma frequency and Fermi velocity", "method": {"name": "r²SCAN", "program": "The DFT code and BoltzTraP2 26.3.1", "known_error": "In our tests on 28 metals, its plasma frequencies missed the measured ones by 13% in the median and were mostly too high, most of all in the magnets Fe and FeSn, at 1.7 and 2.6 times the measured."}, "notes": ["BoltzTraP2 interpolated the bands from 9702 irreducible k-points. The sums over the Fermi surface are at 300 K, without spin–orbit coupling. The plasma frequency is Drude's, unscreened. All electrons are taken to have one mean free path λ, which isn't calculated. Correlations that make electrons heavier are left out.", "These are the figures of the magnetic order that is given, and can change much with that order.", "The remaining notes are on the crystal's structure and ground state.", "r²SCAN can give a metal moments that are too large, or that the real one lacks, and can choose the wrong order."], "caution": "The crystal's structure or ground state is in some doubt; see the notes after the results.", "values": {"plasma_frequency_eV": 2.64, "rms_fermi_velocity_1e5_m_per_s": 2.01, "resistivity_times_mean_free_path_1e-16_ohm_m2": 16.2, "lowest_plasma_frequency_eV": 1.89, "highest_plasma_frequency_eV": 3.04, "resistivity_times_mean_free_path_along_best_axis_1e-16_ohm_m2": 12.6, "resistivity_times_mean_free_path_along_worst_axis_1e-16_ohm_m2": 28.0}, "structure": {"cell": {"a": 2.825, "b": 14.569, "c": 4.423}, "sites": [["Ti", "4c", 0, 0.0981, 0.25], ["Ti", "4c", 0, 0.782, 0.25], ["Cu", "4c", 0, 0.4468, 0.25]], "relaxed_in": "r²SCAN", "starting_structure": "a calculated one from the Open Quantum Materials Database"}, "ground_state": {"method": "r²SCAN", "program": "dft", "energy_above_hull_meV_per_atom": 65, "magnetic_order": "antiferromagnetic"}, "notes_on_the_results": {"notes": ["The plasma frequency is 3.04 eV along a, 2.85 along c and 1.89 along b, with a root mean square of 2.64. On their own k-mesh, these sums have 1.00 states per eV and atom at the Fermi level.", "The resistivity times λ is 12.6 × 10⁻¹⁶ Ω m² along c, 14.2 along a and 28.0 along b, with a harmonic mean of 16.2.", "The remaining notes are on the crystal's structure and ground state.", "The crystal's relaxation moved far from the starting structure.", "The crystal lies 65 meV per atom above another structure of this formula, one from the Materials Project in space group I4/mmm."]}, "run_times": {"this_property": ["r²SCAN single point with band energies, 39 runs (12 atoms, 480 k-points, spin-polarised): from 18 s (bands at 264 k-points) to 93 s (bands at 485 k-points) on 16 vCPUs, summing to 27 min.", "BoltzTraP2, band interpolation and Boltzmann transport, 4 runs (12 atoms, 20 bands): from 4 s (216 irreducible k-points) to 15 s (1,392 irreducible k-points) on 4 vCPUs (AMD EPYC), summing to 34 s.", "BoltzTraP2, band interpolation and Boltzmann transport, 2 runs (12 atoms, 20 bands): 46 s (3,525 irreducible k-points) and 5.3 min (9,702 irreducible k-points) on 32 vCPUs (Intel Xeon).", "Together these used 10 vCPU-hours."]}}